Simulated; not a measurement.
{"material": "La₀.₅Y₀.₅ScO₃/AgTaO₃ on AgTaO₃(001)", "family": "junctions of perovskite oxides", "design": {"substrate": "AgTaO3", "face": "001", "first": "La0.5Y0.5ScO3", "second": "AgTaO3"}, "junction": "La₀.₅Y₀.₅ScO₃/AgTaO₃ on AgTaO₃(001)", "structure": "perovskite", "substrate": "AgTaO₃", "face": "(001)", "method": {"program": "dft", "version": "0.2.0 for most permittivities and relaxations of superlattices", "settings": "PAW at 520 eV. Each layer is relaxed in r²SCAN as a strained bulk crystal. Its band edges are those of a dielectric-dependent hybrid, which is PBE0 with its share of exact exchange set once to the inverse of the layer's electronic permittivity in r²SCAN. r²SCAN adds the shifts from a finer k-mesh and from spin–orbit coupling. The potentials at the atoms of an r²SCAN superlattice line up the two layers, whose middles are held while the interfaces relax, and the barriers are the mean of its two interfaces'."}, "check_against_measurements": {"summary": "The barrier for holes was compared with five measured junctions (Schafranek et al., 2011; Treske et al., 2015; Baniecki et al., 2017; Kim et al., 2019; Hoffmann et al., 2026), which are too few for a verdict. Two of the five are photoemission values that their authors think 0.3 and 0.4 eV too small, and two more junctions were left out since laboratories disagree. Its mean error was 0.58 eV in a value, more than the measured values' mean size of 0.34 eV, and 0.43 eV in a change between two junctions, which beats predicting no change (0.73 eV) only through one of the five. Two barriers calculated as 1.1 eV were measured as 0.16 and 0.30 eV, and one calculated as −0.54 eV as 0.15 eV. HSE06, which hadn't been chosen beforehand, did better on the same five, with 0.37 eV in a value and 0.16 eV in a change. The barrier for electrons did worse than predicting no change, with a mean error of 1.2 eV on six junctions, whose values were derived from valence offsets and gaps, or from tunnelling fits that their authors call underestimates (Kim et al., 2017 and 2019; Cho et al., 2021). Alloys and the gaps are unchecked.", "properties": {"barrier for holes": {"bar": "missed, with too few cases, an error in a change of 0.43 eV, against a bar of 0.35 and 0.73 for predicting no change, and an error in a value of 0.58 eV, against a bar of 0.17", "least_change_taken_as_resolved": "0.75 eV"}}, "failed": {"barrier for electrons": "an error in a change of 0.83 eV, against a bar of 0.13 and 0.27 for predicting no change"}}, "warnings": "An alloy is one small ordered cell, the interfaces are undoped, and the atoms don't vibrate. Whether a layer could be grown, or would relax its strain, separate or take another structure, is untested. Each bulk layer keeps a centre of inversion, so a ferroelectric is calculated unpolarised. The superlattice's free planes can polarise. In five junctions with a titanate, barring their moves in the plane changed the r²SCAN line-up by up to 0.05 eV. Relaxed in the DFT code's r²SCAN, eleven alloys' lattice constants lay from 0.1% below to 0.8% above the interpolated ones, so an alloy's strains can be out by that much. Two B cations in equal amounts are in rock-salt order, whose gap may be far from a random alloy's. The layers share an AO plane at one interface and a BO₂ plane at the other, and the barriers are the mean of the two. Those planes leave no charge even where the cations' valences differ, so any electron gas is left out.", "definitions": "The barrier for electrons is the second layer's conduction edge less the first's, and that for holes is the first's valence edge less the second's. Of the four methods, the last is the result, and the only one that the check against measurements speaks of. The substrate only sets the lattice in the plane. Strain is positive under tension, against a lattice that in an alloy is interpolated linearly between calculated ones.", "barriers_from_the_first_layer_into_the_second_eV": {"r²SCAN": {"electrons": -1.987, "holes": -0.299}, "HSE06": {"electrons": -2.285, "holes": -0.195}, "dielectric-dependent hybrid": {"electrons": -2.397, "holes": -0.536}, "that hybrid with spin–orbit coupling": {"electrons": -2.419, "holes": -0.619}}, "calculated_alignment": "straddling (type I)", "layers": [{"material": "La₀.₅Y₀.₅ScO₃", "is_an_ordered_model_of_an_alloy": true, "strains_along_the_cell_vectors_in_the_plane_percent": [-1.75, -1.75], "principal_strains_in_the_plane_percent": [-1.75, -1.75], "strain_along_the_growth_percent": 1.91, "mean_bonds_A": {"Sc–O": 2.09}, "mean_B_O_B_angles_degrees": {"in the plane": 144.1, "across the plane": 144.4}, "electronic_permittivity_r2scan": 4.5, "share_of_exact_exchange": 0.222, "orbitals_of_the_edges_r2scan": {"valence": {"O 2p": 0.953, "La 5p": 0.012, "La 5d": 0.012, "Y 4d": 0.014}, "conduction": {"O 2p": 0.04, "Sc 3d": 0.684, "La 5d": 0.111, "La 4f": 0.146, "Y 4d": 0.018}}, "gap_eV": {"r²SCAN": 4.6, "HSE06": 5.9, "dielectric-dependent hybrid": 6.364, "that hybrid with spin–orbit coupling": 6.361}, "structure_before_relaxing_A": {"symbols": ["O", "O", "O", "O", "O", "O", "O", "O", "O", "O", "O", "O", "Sc", "Sc", "Sc", "Sc", "La", "Y", "La", "Y"], "cell": [[5.554, 0.0, 0.0], [0.0, 5.554, 0.0], [0.0, 0.0, 8.080204]], "positions": [[1.24965, 1.52735, -0.201994], [4.02665, 1.24965, 0.201994], [1.52735, 4.30435, -0.201994], [4.30435, 4.02665, 0.201994], [0.277716, 0.0, 2.020051], [2.499284, 2.777, 2.020051], [1.24965, 1.52735, 4.242096], [4.02665, 1.24965, 3.838108], [1.52735, 4.30435, 4.242096], [4.30435, 4.02665, 3.838108], [-0.277716, 0.0, 6.060153], [3.054716, 2.777, 6.060153], [0.0, 0.0, 0.0], [2.777, 2.777, 0.0], [0.0, 0.0, 4.040102], [2.777, 2.777, 4.040102], [2.777, 0.0, 2.020051], [0.0, 2.777, 2.020051], [2.777, 0.0, 6.060153], [0.0, 2.777, 6.060153]]}, "structure_after_relaxing_A": {"symbols": ["O", "O", "O", "O", "O", "O", "O", "O", "O", "O", "O", "O", "Sc", "Sc", "Sc", "Sc", "La", "Y", "La", "Y"], "cell": [[5.554, 0.0, 0.0], [0.0, 5.554, 0.0], [0.0, 0.0, 8.147642]], "positions": [[1.088241, 1.694418, 7.608402], [3.896564, 1.122471, 0.447213], [1.657436, 4.431529, 7.70043], [4.465759, 3.859582, 0.539241], [0.529221, 0.293368, 2.036911], [2.087082, 2.914431, 2.036911], [1.088241, 1.694418, 4.613062], [3.896564, 1.122471, 3.626608], [1.657436, 4.431529, 4.521034], [4.465759, 3.859582, 3.534581], [5.024779, -0.293368, 6.110732], [3.466918, 2.639569, 6.110732], [0.0, -0.0, 0.0], [2.777, 2.777, -0.0], [0.0, -0.0, 4.073821], [2.777, 2.777, 4.073821], [2.834366, -0.249696, 2.036911], [-0.105856, 2.498855, 2.036911], [2.719634, 0.249696, 6.110732], [0.105856, 3.055145, 6.110732]]}}, {"material": "AgTaO₃", "is_an_ordered_model_of_an_alloy": false, "strains_along_the_cell_vectors_in_the_plane_percent": [0.0, 0.0], "principal_strains_in_the_plane_percent": [0.0, 0.0], "strain_along_the_growth_percent": 0.07, "mean_bonds_A": {"Ta–O": 1.99}, "mean_B_O_B_angles_degrees": {"in the plane": 161.3, "across the plane": 162.3}, "electronic_permittivity_r2scan": 5.93, "share_of_exact_exchange": 0.169, "orbitals_of_the_edges_r2scan": {"valence": {"O 2p": 0.436, "Ag 4d": 0.559}, "conduction": {"Ta 5d": 1.0}}, "gap_eV": {"r²SCAN": 2.314, "HSE06": 3.42, "dielectric-dependent hybrid": 3.431, "that hybrid with spin–orbit coupling": 3.324}, "structure_before_relaxing_A": {"symbols": ["O", "O", "O", "O", "O", "O", "O", "O", "O", "O", "O", "O", "Ta", "Ta", "Ta", "Ta", "Ag", "Ag", "Ag", "Ag"], "cell": [[5.554, 0.0, 0.0], [0.0, 5.554, 0.0], [0.0, 0.0, 7.854]], "positions": [[1.24965, 1.52735, -0.196364], [4.02665, 1.24965, 0.196364], [1.52735, 4.30435, -0.196364], [4.30435, 4.02665, 0.196364], [0.277681, 0.0, 1.9635], [2.499319, 2.777, 1.9635], [1.52735, 1.24965, 4.123364], [4.30435, 1.52735, 3.730636], [1.24965, 4.02665, 4.123364], [4.02665, 4.30435, 3.730636], [-0.277681, 0.0, 5.8905], [3.054681, 2.777, 5.8905], [0.0, 0.0, 0.0], [2.777, 2.777, 0.0], [0.0, 0.0, 3.927], [2.777, 2.777, 3.927], [2.777, 0.0, 1.9635], [0.0, 2.777, 1.9635], [2.777, 0.0, 5.8905], [0.0, 2.777, 5.8905]]}, "structure_after_relaxing_A": {"symbols": ["O", "O", "O", "O", "O", "O", "O", "O", "O", "O", "O", "O", "Ta", "Ta", "Ta", "Ta", "Ag", "Ag", "Ag", "Ag"], "cell": [[5.554, 0.0, 0.0], [0.0, 5.554, 0.0], [0.0, 0.131086, 7.859649]], "positions": [[1.218605, 1.688135, 7.64296], [3.995605, 1.219952, 0.21669], [1.558395, 4.465135, 7.64296], [4.335395, 3.996952, 0.21669], [0.306145, 0.032772, 1.964912], [2.470855, 2.809772, 1.964912], [1.558395, 1.285495, 4.146514], [4.335395, 1.622592, 3.713135], [1.218605, 4.062495, 4.146514], [3.995605, 4.399592, 3.713135], [5.247855, 0.098315, 5.894737], [3.083145, 2.875315, 5.894737], [0.0, -0.0, 0.0], [2.777, 2.777, -0.0], [0.0, 0.065543, 3.929825], [2.777, 2.842543, 3.929825], [2.769594, 0.032772, 1.964912], [0.007406, 2.809772, 1.964912], [2.784406, 0.098315, 5.894737], [-0.007406, 2.875315, 5.894737]]}}], "superlattice": {"thicknesses_A": {"AgTaO₃": 21.6, "La₀.₅Y₀.₅ScO₃": 26.5}, "atoms_held": [1, 3, 6, 8, 11, 14, 17, 20, 23, 26, 29, 31, 34, 36, 39, 42, 45, 48, 51, 53, 56, 59, 63, 66, 70, 73, 76, 79, 82, 85, 89, 92, 95, 98, 102, 105, 108, 111, 115, 118], "structure_before_relaxing_A": {"symbols": ["O", "O", "O", "O", "O", "O", "O", "O", "O", "O", "O", "O", "O", "O", "O", "O", "O", "O", "O", "O", "O", "O", "O", "O", "O", "O", "O", "O", "O", "O", "O", "O", "O", "Ta", "Ta", "Ta", "Ta", "Ta", "Ta", "Ta", "Ta", "Ta", "Ta", "Ta", "Ag", "Ag", "Ag", "Ag", "Ag", "Ag", "Ag", "Ag", "Ag", "Ag", "Ag", "O", "O", "O", "O", "O", "O", "O", "O", "O", "O", "O", "O", "O", "O", "O", "O", "O", "O", "O", "O", "O", "O", "O", "O", "O", "O", "O", "O", "O", "O", "O", "O", "O", "O", "O", "O", "O", "O", "O", "Sc", "Sc", "Sc", "Sc", "Sc", "Sc", "Sc", "Sc", "Sc", "Sc", "Sc", "Sc", "Sc", "La", "La", "La", "Y", "Y", "Y", "La", "La", "La", "La", "Y", "Y", "Y"], "cell": [[5.554, 0.0, 0.0], [0.0, 5.554, 0.0], [0.0, 0.360487, 48.093871]], "positions": [[1.218605, 1.917535, 47.877182], [1.218605, 1.688135, 7.64296], [1.218605, 1.819221, 15.502609], [3.995605, 1.351038, 8.076339], [3.995605, 1.482124, 15.935988], [1.558395, 4.694535, 47.877182], [1.558395, 4.465135, 7.64296], [1.558395, 4.596221, 15.502609], [4.335395, 4.128038, 8.076339], [4.335395, 4.259124, 15.935988], [0.306145, 0.032772, 1.964912], [0.306145, 0.163858, 9.824561], [0.306145, 0.294944, 17.68421], [2.470855, 2.809772, 1.964912], [2.470855, 2.940858, 9.824561], [2.470855, 3.071944, 17.68421], [1.558395, 1.285495, 4.146514], [1.558395, 1.416581, 12.006163], [1.558395, 1.547667, 19.865812], [4.335395, 1.622592, 3.713135], [4.335395, 1.753678, 11.572784], [4.335395, 1.884764, 19.432433], [1.218605, 4.062495, 4.146514], [1.218605, 4.193581, 12.006163], [1.218605, 4.324667, 19.865812], [3.995605, 4.399592, 3.713135], [3.995605, 4.530678, 11.572784], [3.995605, 4.661764, 19.432433], [5.247855, 0.098315, 5.894737], [5.247855, 0.229401, 13.754386], [3.083145, 2.875315, 5.894737], [3.083145, 3.006401, 13.754386], [3.083145, 3.137487, 21.614035], [0.0, -0.0, -0.0], [0.0, 0.131086, 7.859649], [0.0, 0.262172, 15.719298], [2.777, 2.908086, 7.859649], [2.777, 3.039172, 15.719298], [0.0, 0.065543, 3.929825], [0.0, 0.196629, 11.789474], [0.0, 0.327715, 19.649123], [2.777, 2.842543, 3.929825], [2.777, 2.973629, 11.789474], [2.777, 3.104715, 19.649123], [2.769594, 0.032772, 1.964912], [2.769594, 0.163858, 9.824561], [2.769594, 0.294944, 17.68421], [0.007406, 2.809772, 1.964912], [0.007406, 2.940858, 9.824561], [0.007406, 3.071944, 17.68421], [2.784406, 0.098315, 5.894737], [2.784406, 0.229401, 13.754386], [5.546594, 2.875315, 5.894737], [5.546594, 3.006401, 13.754386], [5.546594, 3.137487, 21.614035], [1.088241, 2.054905, 23.111705], [1.088241, 2.054905, 31.259347], [1.088241, 2.054905, 39.406989], [3.896564, 1.482958, 24.098158], [3.896564, 1.482958, 32.2458], [3.896564, 1.482958, 40.393442], [3.896564, 1.122471, 0.447213], [1.657436, 4.792016, 23.203733], [1.657436, 4.792016, 31.351375], [1.657436, 4.792016, 39.499017], [4.465759, 4.220069, 24.190186], [4.465759, 4.220069, 32.337828], [4.465759, 4.220069, 40.48547], [4.465759, 3.859582, 0.539241], [0.529221, 0.653855, 25.687856], [0.529221, 0.653855, 33.835498], [0.529221, 0.653855, 41.98314], [2.087082, 3.274918, 25.687856], [2.087082, 3.274918, 33.835498], [2.087082, 3.274918, 41.98314], [1.088241, 2.054905, 28.264007], [1.088241, 2.054905, 36.411649], [1.088241, 2.054905, 44.559291], [3.896564, 1.482958, 27.277553], [3.896564, 1.482958, 35.425195], [3.896564, 1.482958, 43.572837], [1.657436, 4.792016, 28.171979], [1.657436, 4.792016, 36.319621], [1.657436, 4.792016, 44.467263], [4.465759, 4.220068, 27.185526], [4.465759, 4.220069, 35.333168], [4.465759, 4.220069, 43.48081], [5.024779, 5.621118, 21.614035], [5.024779, 5.621119, 29.761677], [5.024779, 5.621119, 37.909319], [5.024779, 5.621119, 46.056961], [3.466918, 3.000055, 29.761677], [3.466918, 3.000055, 37.909319], [3.466918, 3.000055, 46.056961], [0.0, 0.360487, 23.650945], [0.0, 0.360487, 31.798587], [0.0, 0.360487, 39.946229], [2.777, 3.137486, 23.650945], [2.777, 3.137486, 31.798587], [2.777, 3.137486, 39.946229], [2.777, 2.777, -0.0], [0.0, 0.360487, 27.724766], [0.0, 0.360487, 35.872408], [0.0, 0.360487, 44.02005], [2.777, 3.137486, 27.724766], [2.777, 3.137486, 35.872408], [2.777, 3.137486, 44.02005], [2.834366, 5.664791, 25.687856], [2.834366, 5.664791, 33.835498], [2.834366, 5.664791, 41.98314], [5.448144, 2.859341, 25.687856], [5.448144, 2.859341, 33.835498], [5.448144, 2.859341, 41.98314], [2.719634, 0.610183, 21.614035], [2.719634, 0.610183, 29.761677], [2.719634, 0.610183, 37.909319], [2.719634, 0.610183, 46.056961], [0.105856, 3.415632, 29.761677], [0.105856, 3.415632, 37.909319], [0.105856, 3.415632, 46.056961]]}, "structure_after_relaxing_A": {"symbols": ["O", "O", "O", "O", "O", "O", "O", "O", "O", "O", "O", "O", "O", "O", "O", "O", "O", "O", "O", "O", "O", "O", "O", "O", "O", "O", "O", "O", "O", "O", "O", "O", "O", "Ta", "Ta", "Ta", "Ta", "Ta", "Ta", "Ta", "Ta", "Ta", "Ta", "Ta", "Ag", "Ag", "Ag", "Ag", "Ag", "Ag", "Ag", "Ag", "Ag", "Ag", "Ag", "O", "O", "O", "O", "O", "O", "O", "O", "O", "O", "O", "O", "O", "O", "O", "O", "O", "O", "O", "O", "O", "O", "O", "O", "O", "O", "O", "O", "O", "O", "O", "O", "O", "O", "O", "O", "O", "O", "O", "Sc", "Sc", "Sc", "Sc", "Sc", "Sc", "Sc", "Sc", "Sc", "Sc", "Sc", "Sc", "Sc", "La", "La", "La", "Y", "Y", "Y", "La", "La", "La", "La", "Y", "Y", "Y"], "cell": [[5.554, 0.0, 0.0], [0.0, 5.554, 0.0], [0.0, 0.360487, 48.093871]], "positions": [[1.095838, 1.87135, 47.527355], [1.218605, 1.688135, 7.64296], [1.225803, 1.818366, 15.463413], [3.995605, 1.351038, 8.076339], [4.00316, 1.50144, 15.926405], [1.522567, 4.678307, 47.545833], [1.558395, 4.465135, 7.64296], [1.544931, 4.593549, 15.508547], [4.335395, 4.128038, 8.076339], [4.318927, 4.282314, 15.951748], [0.396652, 0.061315, 1.935725], [0.306145, 0.163858, 9.824561], [0.322989, 0.38563, 17.670706], [2.407099, 2.822681, 2.020027], [2.470855, 2.940858, 9.824561], [2.433119, 3.049037, 17.66967], [1.569056, 1.288495, 4.177873], [1.558395, 1.416581, 12.006163], [1.279083, 1.803147, 19.961423], [4.356382, 1.605526, 3.690689], [4.335395, 1.753678, 11.572784], [3.954812, 1.468717, 19.487646], [1.253256, 4.08818, 4.180469], [1.218605, 4.193581, 12.006163], [1.615046, 4.682569, 19.873289], [4.049577, 4.3874, 3.687057], [3.995605, 4.530678, 11.572784], [4.363017, 4.282804, 19.297289], [5.236499, 0.104217, 5.894532], [5.247855, 0.229401, 13.754386], [3.099005, 2.880505, 5.907506], [3.083145, 3.006401, 13.754386], [3.16926, 3.101893, 21.53204], [-0.017616, -0.021546, 0.051178], [0.0, 0.131086, 7.859649], [0.004619, 0.262832, 15.711223], [2.777, 2.908086, 7.859649], [2.778118, 3.033529, 15.708876], [0.038038, 0.043861, 3.971866], [0.0, 0.196629, 11.789474], [-0.020051, 0.362149, 19.641397], [2.811277, 2.822135, 3.895018], [2.777, 2.973629, 11.789474], [2.805382, 3.178697, 19.627393], [2.796258, 0.001327, 1.971479], [2.769594, 0.163858, 9.824561], [2.767305, 0.26313, 17.629543], [0.030168, 2.757246, 1.933962], [0.007406, 2.940858, 9.824561], [0.019724, 3.016459, 17.659195], [2.788436, 0.095403, 5.902382], [2.784406, 0.229401, 13.754386], [5.547876, 2.869799, 5.888328], [5.546594, 3.006401, 13.754386], [5.510398, 3.191745, 21.893996], [1.210634, 1.907297, 23.217229], [1.088241, 2.054905, 31.259347], [1.085769, 2.053513, 39.40504], [3.932623, 1.435891, 23.994678], [3.896564, 1.482958, 32.2458], [3.893831, 1.482857, 40.395232], [3.883922, 0.952269, 0.132819], [1.835158, 4.881505, 23.453666], [1.657436, 4.792016, 31.351375], [1.655216, 4.792825, 39.503804], [4.463075, 4.194255, 24.306279], [4.465759, 4.220069, 32.337828], [4.46047, 4.221708, 40.493907], [4.569216, 3.813127, 0.12372], [0.509163, 0.615803, 25.722181], [0.529221, 0.653855, 33.835498], [0.516938, 0.655515, 41.978024], [2.109474, 3.215018, 25.726958], [2.087082, 3.274918, 33.835498], [2.080612, 3.26319, 41.970897], [1.094451, 2.043627, 28.272893], [1.088241, 2.054905, 36.411649], [1.058314, 2.055406, 44.547592], [3.91668, 1.478945, 27.294172], [3.896564, 1.482958, 35.425195], [3.86925, 1.456487, 43.588582], [1.669074, 4.780872, 28.184317], [1.657436, 4.792016, 36.319621], [1.65649, 4.798959, 44.407694], [4.487319, 4.194597, 27.246475], [4.465759, 4.220069, 35.333168], [4.463777, 4.20266, 43.511558], [5.18889, 5.660586, 21.540919], [5.026791, 5.616113, 29.777822], [5.024779, 5.621119, 37.909319], [5.079997, 5.661501, 46.064856], [3.468895, 2.990456, 29.779995], [3.466918, 3.000055, 37.909319], [3.395927, 2.997999, 46.025737], [0.043738, 0.259282, 23.705316], [0.0, 0.360487, 31.798587], [-0.005353, 0.362149, 39.939145], [2.755825, 3.106066, 23.716229], [2.777, 3.137486, 31.798587], [2.77506, 3.134533, 39.939917], [2.809786, 2.783435, 0.022708], [0.00615, 0.341622, 27.747704], [0.0, 0.360487, 35.872408], [0.002696, 0.358601, 43.995294], [2.790693, 3.12634, 27.749232], [2.777, 3.137486, 35.872408], [2.746025, 3.122418, 44.007361], [2.847629, 5.657248, 25.692593], [2.834366, 5.664791, 33.835498], [2.824641, 5.654894, 41.976651], [5.467831, 2.824254, 25.748453], [5.448144, 2.859341, 33.835498], [5.441973, 2.860878, 41.985425], [2.723456, 0.550947, 21.764468], [2.723428, 0.604503, 29.769526], [2.719634, 0.610183, 37.909319], [2.72833, 0.576352, 46.015636], [0.104108, 3.409867, 29.759178], [0.105856, 3.415632, 37.909319], [0.042853, 3.400025, 46.06199]]}}, "run_times": ["r²SCAN relaxation of a strained layer in the DFT code, 4 runs (20 atoms): 20 to 58 s each on 16 vCPUs (AMD EPYC, Intel Xeon).", "r²SCAN bands and permittivity of a strained layer in the DFT code, 2 runs (20 atoms): 111 to 118 s each on 16 vCPUs (Intel Xeon).", "r²SCAN, HSE06, dielectric-dependent hybrid and spin–orbit levels of a strained layer in the DFT code, 2 runs (20 atoms): 124 to 158 s each on 16 vCPUs (AMD EPYC).", "r²SCAN relaxation of the superlattice (120 atoms): 373 s on 16 vCPUs (Intel Xeon)."]}